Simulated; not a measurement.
{"formula": "MgF2", "space_group": "P4_2/mnm", "property": "point defect", "of": {"defect": "Y on Mg's site"}, "method": {"name": "r²SCAN supercell at one k-point, searched from several starting structures in PBEsol, corrected for its size, and set against HSE06's band edges, with the energies of the states that are stable or nearly so from a larger supercell of 192 atoms", "program": "VASP 6.6.1, with our DFT code for the band edges and the permittivity, and pydefect 0.10.1 for the correction", "known_error": "Twenty donors' levels were 0.15 eV from measured ones on average, but the seven deeper than 0.1 eV were 0.4 off and the worst 1.4; formation energies were 0.5 eV off for Schottky and Frenkel pairs, nearly all in halides, and a like calculation of neutral oxygen vacancies was 0.8 eV off; those tests had no larger supercell."}, "notes": ["Charges from +1 to −1 were calculated, in a supercell of 78 atoms whose images lie 9.7 Å apart. There, at one mean-value k-point, away from Γ, VASP relaxed eight defect structures with PBEsol, and then, with r²SCAN, the best at each charge that the defect held. A relaxation stops, often at its first step in the second functional, once it is predicted to gain under 4 meV more in the first or 8 meV in the second, and that gain is counted. One that runs out of steps may have up to 50 meV left. The size correction (after Kumagai and Oba) uses a static permittivity of 4.6 to 5.4 by axis.", "Only the nearest neighbours are listed, so longer bonds may be left out. Where Y has a partly filled d shell, its levels are less sure, since r²SCAN misplaces such a shell. HSE06 often makes so wide a gap too narrow, by a few tenths of an eV or, in the widest, by over 2 eV, so levels may lie further from one edge or both than is given, and one just inside the true gap may be missed. The edges' error also passes into the formation energies of charged states, and of those with a shallow or localised carrier.", "The remaining notes are on the crystal's structure and ground state.", "The gap of a halide in r²SCAN is typically 25 to 35% too narrow, by our tests."], "caution": "Some of these results are doubtful; see the notes after them.", "structure": {"cell": {"a": 4.622, "c": 3.046}, "sites": [["Mg", "2a", 0, 0, 0], ["F", "4f", 0.3029, 0.3029, 0]], "relaxed_in": "r²SCAN", "starting_structure": "a measured one from the Crystallography Open Database"}, "values": {"host_band_gap_eV": 9.47, "stable_charges": [1, 0], "further_charges_may_be_stable": true, "transition_levels": [{"charges": "+1/0", "above_valence_band_eV": null, "below_conduction_band_eV": null}], "formation_energy_with_fermi_level_at_valence_band_top_eV": {"+1": -5.85, "0": null}, "formation_energy_with_fermi_level_in_mid_gap_eV": -1.11, "growth_for_these_energies": {"favours_the_defect": "most", "chemical_potentials_from_elements_at_0_K_eV": {"Y": -0.69, "Mg": 0.0}, "in_equilibrium_with": ["elemental Mg", "solid YF₃ from the Materials Project"]}, "unpaired_electrons": {"+1": 0, "0": 1}}, "ground_state": {"method": "r²SCAN", "program": "our DFT code", "energy_above_hull_meV_per_atom": 0, "magnetic_order": "none"}, "notes_on_the_results": {"notes": ["Aligned by the mean electrostatic potential, HSE06's valence-band top lies 1.12 eV below r²SCAN's, and its conduction-band bottom 0.31 eV above r²SCAN's, whose gap is 8.04 eV with the supercell's settings. Unless it is said below, a deep level stays put while those edges move, so its depth changes by that edge's shift.", "With r²SCAN, VASP also relaxed the states that are stable or nearly so in a larger supercell, of 192 atoms whose images lie 13.1 Å apart, and corrected them likewise. That changed their energies by +0.04 eV at +1 and −0.03 eV at 0 with the electron trapped. The results include those changes, while the structures, the relaxation that follows a capture and any other state's energy are the first cell's. Counting from the valence-band top, the first cell alone gave (+1/0) at 7.28 eV. Not all of that is settled.", "It isn't known whether the defect can turn negative.", "At a charge of +1, it has 6 F at 2.14 to 2.18 Å, where Mg had 6 F at 1.99 Å. At a charge of 0 the defect has the localised electron. 90% of its orbital is on one Y. The Y's 6 bonds to F, of 2.14 to 2.18 Å, lengthen by between 0.03 and 0.11 Å.", "The following capture's numbers are only for information, and aren't settled, since the energy of one of its two charges isn't. At a charge of 0 the defect can capture a hole from the valence-band top, which frees 7.22 eV. The atoms then move, by 1.5 amu^½ Å in mass-weighted distance, and give 1.45 eV to phonons, so the emission peaks at 5.77 eV. Of that relaxation, 0.67 eV is the correction for the cell's size, mostly for the ions' polarisation beyond it. The motion and its forces are only those within the cell. By the forces that set off that motion, the phonons' mean energy is 60 meV, and so the Huang–Rhys factor is 24. That makes the band 0.70 eV wide at half its height in the cold, and 0.77 eV at 300 K. The two states' parabolas cross 5.7 eV up, which is the classical barrier to capture without light. Any error in HSE06's gap passes into these energies.", "At a charge of 0 the electron settles deeply on Y, whose empty d levels r²SCAN may put far too low, so that charge's energy and levels aren't settled.", "These numbers aren't settled, and are only for information. With the Fermi level at the valence-band top, the formation energy came out at 1.36 eV at a charge of 0. A localised carrier's energy is from an orbital of the distorted cell without it, and moves with its band edge from r²SCAN to HSE06. Counted from the valence-band top, the runs put the level (+1/0) at 7.21 eV.", "With the Fermi level at the valence-band top, the formation energy is 12.79 eV at a charge of −1. By these runs that charge is never stable, and in a larger cell the defect may not keep it.", "F₂ is taken as no richer than at 1000 K and 1 bar, and all else is at 0 K. With the Fermi level less than 5.85 eV above the valence-band top its energy is below zero, so it would form until it had pushed the Fermi level back."]}, "run_times": {"this_property": ["Our DFT code, r²SCAN single point (6 atoms, 128 k-points): 5 s on 4 vCPUs (Intel Xeon).", "Our DFT code, HSE06 single point with band energies (6 atoms, 108 k-points, bands at 3 k-points): 8 s on 16 vCPUs (Intel Xeon).", "Our DFT code, r²SCAN single point with band energies (6 atoms, 490 k-points, bands at 4 k-points): 4 s on 4 vCPUs (AMD EPYC 9R45).", "Our DFT code, r²SCAN DFPT Γ-point phonons, permittivity and Born charges with their ground state (6 atoms, 128 k-points, 128-point k-mesh for the density and further k-points of its own for the field's response): 30 s on 4 vCPUs (Intel Xeon).", "pydefect, finite-size charge corrections, 16 runs: 2 to 5 s each on 4 vCPUs (AMD EPYC), summing to 51 s.", "Its runs, timed or not, include those on the perfect crystal, and any on an element, but not those behind its hull of competing phases."]}}